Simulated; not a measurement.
{"step": "AlH2(Me-amd)* → AlH(Me-amd)* + H*", "abbreviations": {"Me-amd": "N,N'-dimethylacetamidinate, C4H9N2"}, "face": "NiAl(100)", "about": "Part of a network of reactions for the thermal atomic layer deposition of NiAl on itself. The slab was cut from the crystal at rev-vdW-DF2's lattice (a = 2.881 Å), and is 8.6 Å thick, with its lowest 57% of atoms held and Al outermost. In rev-vdW-DF2 its surface energy is 26% above that of the lowest face that was tried, (110), at chemical potentials midway between those of the film's equilibria with its two neighbouring solids. In rev-vdW-DF2's tests of this slab with Cl, CO and an adatom, a finer k-mesh than the energies' moved an energy of adsorption by up to 0.02 eV (1.4%), a wider cell (where the site was the same) by 0.007 eV (0.4%), and more held layers by 0.03 eV (1.9%), where the percentages are of those energies' mean size.", "method": "Plane-wave PAW DFT in our DFT code. rev-vdW-DF2 made the structures and vibrations, from starts that learned potentials proposed, and r²SCAN+rVV10, optB88-vdW and RPBE are single points on those structures. optB88-vdW is close kin to rev-vdW-DF2, so their agreement shows little, and RPBE has no dispersion, so it binds large fragments too weakly. A star marks what is adsorbed. Each fragment is alone in its cell on a clean face, where a film that grows is crowded and rough. Energies are electronic, with no zero-point energy unless they say so. The slab is Al48Ni36, with its lowest 48 atoms held, in a cell of 1.00 nm² by 25 Å, with a dipole correction. Its k-mesh is 2×2 shifted for structures and 3×3 shifted for energies, which are extrapolated from a Gaussian smearing of 0.2 eV. Each energy had a search for lower electronic states. rev-vdW-DF2's also tested for a magnet, and the other methods have spin only where it found one. Wavenumbers are with the slab held still, so by the reduced mass the stretch of a bond to one of its atoms is too low, by up to about half where that atom is much the lighter. Reactants and products are each at their lowest found, and apart, from runs that aren't among those timed here. Free molecules and solids were relaxed in rev-vdW-DF2 too, in cells and meshes of their own, and each method has one cutoff for them and the slab. Atoms count as bonded within 1.22 times the sum of their covalent radii plus 0.1 Å, and hollows of different stacking aren't told apart.", "search": "The learned potential PET-MAD began 18 scans and 40 guesses with the bonds half made, and refined the lowest, which it also tried at 24 other places. Another learned potential climbed from 32 copies of the lowest tops. A second search began from a low pose of AlH2(Me-amd)* that DFT had relaxed. DFT tried 5 of the lowest paths, and a lower one may exist. Moves between sites and conformers are taken to be faster than the step. One calculator jumped between all these structures, which is the likely cause of any warning on its trajectory's energy.", "known_errors": ["Against 15 barriers of small molecules on Ru, Rh, Ir and NiAl, derived from measurements (three are those of functionals that match molecular beams, one of them RPBE), the mean absolute error was 0.41 eV (46% of the mean size) in rev-vdW-DF2, 0.50 (55%) in r²SCAN+rVV10, 0.35 (39%) in optB88-vdW and 0.16 (18%) in RPBE. On average rev-vdW-DF2 put the 7 from the gas 0.56 eV (77%) too low, the 5 splittings on the surface 0.29 eV (31%) too low and the 3 recombinations 0.28 eV (22%) too high. In rev-vdW-DF2, 29 differences between them of over 0.2 eV (0.87 on average) were 58% off, and 86% had the right sign. So rev-vdW-DF2 missed our pass mark (0.2 eV and 25%, with differences under 50% off and 85% right in sign). RPBE met it. Trends between faces are barely tested. No measured case had a halogen, a precursor or a large ligand, or was on Mo or a silicide.", "In all 26 whole reactions that were checked against tabulated enthalpies (of metal halides, carbonyls and RuO₄), all four methods put the way from the gaseous precursor to the film too far uphill, by a mean 1.6 to 1.9 eV a molecule (47% to 57% of the mean size). Their spread doesn't show this error, and how it's shared among the steps is unknown.", "A random 162 steps were searched again on PET-MAD alone, about three times as hard and from another seed. In rev-vdW-DF2 its top was over 0.1 eV lower (about 14% of a typical barrier) in 24, and that much higher in 11. Only 10 of the lower ones were converged saddles that lead to the products, and those were at most 0.5 eV lower.", "As a test of the program alone, VASP made r²SCAN+rVV10 single points on the same structures for 1099 steps of smaller fragments without spin. Its barriers differed from our DFT code's by a mean 0.004 eV (0.6% of their mean size), and by at most 0.03."], "outcome": "The top is a saddle that was converged on DFT's forces, with a negative curvature along its mode. DFT relaxations from its two sides gave the structures before and after it. Those could stop at 0.05 eV/Å, so either may be a shelf and no true minimum.", "top_above_the_reactants_eV": {"rev-vdW-DF2": 0.59, "r²SCAN+rVV10": 0.68, "optB88-vdW": 0.61, "RPBE": 0.55, "range": "0.13 eV, 21% of their mean size (0.09 eV without RPBE)"}, "top_above_the_free_molecule_eV": {"rev-vdW-DF2": -3.11, "r²SCAN+rVV10": -3.34, "optB88-vdW": -3.16, "RPBE": -1.46, "range": "1.88 eV, 68% of their mean size (0.23 eV without RPBE)", "signs": "agree"}, "reaction_energy_eV": {"rev-vdW-DF2": 0.12, "r²SCAN+rVV10": 0.2, "optB88-vdW": 0.06, "RPBE": 0.02, "range": "0.18 eV, of values near zero (0.14 eV without RPBE)", "signs": "too near zero to tell"}, "rates": {"about": "By transition-state theory, at kT/h over the highest in free energy of the top and the two sides, with no tunnelling, diffusion or count of equivalent paths. Where two fragments meet, a constant is per site, and is to be multiplied by both coverages. The adsorbate's atoms vibrate harmonically on a rigid slab, with imaginary modes and those under 50 cm⁻¹ raised to that, which understates the entropy of what is loosely bound.", "°C": [200, 300, 400], "forward": {"rev-vdW-DF2_zero_point_change_to_the_top_eV": -0.09, "rev-vdW-DF2_prefactor_over_the_top_at_300_°C_per_s": "1.6e+13", "log10_rate_constant_per_s": {"rev-vdW-DF2": [7.8, 8.8, 9.6], "r²SCAN+rVV10": [6.9, 8.1, 8.9], "optB88-vdW": [7.6, 8.6, 9.4], "RPBE": [8.2, 9.2, 9.8], "range": [1.3, 1.1, 0.9], "range_without_RPBE": [0.9, 0.7, 0.7]}}, "backward": {"rev-vdW-DF2_zero_point_change_to_the_top_eV": -0.06, "rev-vdW-DF2_prefactor_over_the_top_at_300_°C_per_s": "7.2e+12", "log10_rate_constant_per_s": {"rev-vdW-DF2": [8.5, 9.3, 9.8], "r²SCAN+rVV10": [8.3, 9.2, 9.7], "optB88-vdW": [7.6, 8.5, 9.2], "RPBE": [7.8, 8.7, 9.4], "range": [0.9, 0.8, 0.6], "range_without_RPBE": [0.9, 0.8, 0.6]}}, "from_the_gas": {"about": "Of an ideal gas that is trapped at every collision, and then either leaves or takes this step, on 15 sites a nm².", "collisions_per_site_and_s_at_10_Pa": [7600.0, 6900.0, 6300.0], "log10_chance_per_collision": {"rev-vdW-DF2": [0.0, 0.0, 0.0], "r²SCAN+rVV10": [0.0, 0.0, 0.0], "optB88-vdW": [0.0, 0.0, 0.0], "RPBE": [0.0, 0.0, 0.0], "range": [0.0, 0.0, 0.0], "range_without_RPBE": [0.0, 0.0, 0.0]}}}, "in_rev-vdW-DF2": {"apart": {"AlH2(Me-amd)*": "Al to 3 Al; N to 1 Al; C to 1 Al; N to 2 Al; H to 1 Al", "AlH(Me-amd)*": "Al to 3 Al; N to 1 Al (×2); C to 1 Al", "H*": "H to 1 Al"}, "along_the_path": {"before": {"eV_against_the_top_on_the_structures_mesh": -0.63, "parting_Al1–H18_Å": 1.76, "bonded": "Al to 3 Al; N to 1 Al; C to 1 Al; N to 2 Al; H to 1 Al"}, "top": {"eV_against_the_top_on_the_structures_mesh": 0.0, "parting_Al1–H18_Å": 2.46, "bonded": "Al to 3 Al; N to 1 Al; C to 1 Al; N to 2 Al; H to 1 Al"}, "after": {"eV_against_the_top_on_the_structures_mesh": -0.43, "parting_Al1–H18_Å": 3.91, "bonded": "Al to 3 Al; N to 1 Al; C to 1 Al; N to 2 Al; H to 1 Al"}}, "at_the_top": {"bonds_to_the_slab_Å": {"Al1–Al(s)": [2.63, 2.71, 3.08], "N6–Al(s)": [1.98], "C7–Al(s)": [2.11], "N12–Al(s)": [2.0, 2.07], "H18–Al(s)": [1.74]}, "own_bonds_Å": {"Al1–N6": 2.03, "C2–N6": 1.49, "N6–C7": 1.51, "C7–C8": 1.53, "C7–N12": 1.54, "N12–C13": 1.49, "Al1–H17": 1.6}, "bader_charge_e": -2.81, "bader_charges_e": {"Al1": 1.11, "C2": 0.28, "N6": -1.49, "C7": -0.05, "C8": 0.01, "N12": -1.46, "C13": 0.28}, "work_function_eV": {"clean": 4.22, "with_it": 3.84}, "largest_move_of_a_slab_atom_Å": 0.25, "wavenumbers_cm-1": "644i 125 129 131 173 195 211 219 236 257 268 285 305 318 340 362 405 420 514 537 614 622 667 721 750 973 980 1036 1050 1059 1099 1102 1125 1154 1301 1356 1386 1396 1418 1422 1430 1441 1446 1457 1807 2907 2910 2916 2957 2975 2976 2981 2993 3000", "structure_Å": "Al1 0.00 0.00 2.06; C2 -0.01 2.79 2.90; H3 -1.10 2.63 2.93; H4 0.15 3.86 2.69; H5 0.39 2.54 3.89; N6 0.58 1.93 1.83; C7 2.08 1.97 1.71; C8 2.76 1.35 2.93; H9 3.85 1.35 2.81; H10 2.46 0.29 3.04; H11 2.53 1.85 3.89; N12 2.61 3.39 1.46; C13 3.05 4.14 2.66; H14 3.90 3.64 3.17; H15 3.40 5.13 2.35; H16 2.24 4.27 3.39; H17 -0.37 -0.15 3.61; H18 -2.15 -0.95 1.36; Al(s) -1.68 -0.06 -0.06; Al(s) -0.05 2.28 -0.01; Al(s) 0.77 -1.57 0.10; Al(s) 2.37 0.81 -0.03; Al(s) 1.67 4.56 0.04; Al(s) 3.93 3.16 -0.04"}}, "notes": ["No barrier was sought between the gas and its adsorbed state."], "run_times": ["a search for a fragment's poses with the learned potential PET-MAD (102 atoms): 825 s on 16 vCPUs (Intel Xeon).", "a search for a step's saddles with the learned potential PET-MAD, 2 runs (102 atoms): 928 to 1,345 s each on 16 vCPUs (AMD EPYC).", "rev-vdW-DF2 search for a saddle and its ends in our DFT code, with the learned potential PET-MAD choosing the steps, 3 runs (102 atoms): 295 to 1,037 s each on 16 vCPUs (AMD EPYC).", "rev-vdW-DF2 relaxation of a slab in our DFT code (84 atoms): 53 s on 16 vCPUs (Intel Xeon).", "rev-vdW-DF2 single point on a slab in our DFT code, with a search for lower electronic states, 3 runs (84 to 102 atoms): 25 to 600 s each on 16 vCPUs (AMD EPYC, Intel Xeon).", "r²SCAN+rVV10 single point on a slab in our DFT code, with a search for lower electronic states, 2 runs (84 to 102 atoms): 101 to 214 s each on 16 vCPUs (AMD EPYC, Intel Xeon).", "optB88-vdW single point on a slab in our DFT code, with a search for lower electronic states, 2 runs (84 to 102 atoms): 37 s each on 16 vCPUs (AMD EPYC).", "RPBE single point on a slab in our DFT code, with a search for lower electronic states, 2 runs (84 to 102 atoms): 58 to 71 s each on 16 vCPUs (Intel Xeon).", "searches for saddles and their ends with a learned potential, and not DFT (102 atoms): 25 s on one shared H100.", "rev-vdW-DF2 force constants of an adsorbate by finite differences in our DFT code, 3 runs (102 atoms): 479 to 997 s each on 16 vCPUs (AMD EPYC, Intel Xeon)."]}